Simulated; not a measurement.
{"formula": "Ti3Co2In3", "space_group": "P-62m", "property": "plasma frequency and Fermi velocity", "method": {"name": "r²SCAN", "program": "The DFT code and BoltzTraP2 26.3.1", "known_error": "In our tests on 28 metals, its plasma frequencies missed the measured ones by 13% in the median and were mostly too high, most of all in the magnets Fe and FeSn, at 1.7 and 2.6 times the measured."}, "notes": ["BoltzTraP2 interpolated the bands from 198 irreducible k-points. The sums over the Fermi surface are at 300 K, without spin–orbit coupling. The plasma frequency is Drude's, unscreened. All electrons are taken to have one mean free path λ, which isn't calculated. Correlations that make electrons heavier are left out.", "These are the figures of the magnetic order that is given, and can change much with that order.", "The remaining notes are on the crystal's structure and ground state.", "r²SCAN puts the magnetic metals Cr, Fe and Co too low in energy beside many of their compounds, so one that has been made can seem unstable, most of all where that element is among its competing phases.", "r²SCAN can give a metal moments that are too large, or that the real one lacks, and can choose the wrong order."], "structure": {"cell": {"a": 7.08, "c": 3.069}, "sites": [["Ti", "3f", 0.422, 0, 0], ["Co", "2d", "1/3", "2/3", 0.5], ["In", "3g", 0.7603, 0, 0.5]], "relaxed_in": "r²SCAN", "starting_structure": "a calculated one, made by putting other elements into a structure from the Materials Project or the Crystallography Open Database and relaxing it with the learned potential PET-OMat"}, "values": {"plasma_frequency_eV": 2.69, "rms_fermi_velocity_1e5_m_per_s": 2.92, "resistivity_times_mean_free_path_1e-16_ohm_m2": 21.9, "lowest_plasma_frequency_eV": 1.97, "highest_plasma_frequency_eV": 3.73, "resistivity_times_mean_free_path_along_best_axis_1e-16_ohm_m2": 12.2, "resistivity_times_mean_free_path_along_worst_axis_1e-16_ohm_m2": 36.4}, "ground_state": {"method": "r²SCAN", "program": "dft", "energy_above_hull_meV_per_atom": 44, "magnetic_order": "antiferromagnetic"}, "notes_on_the_results": {"notes": ["The plasma frequency is 1.97 eV in the ab plane and 3.73 along c, with a root mean square of 2.69. On their own k-mesh, these sums have 0.54 states per eV and atom at the Fermi level.", "The resistivity times λ is 36.4 × 10⁻¹⁶ Ω m² in the ab plane and 12.2 along c, with a harmonic mean of 21.9."]}, "run_times": {"this_property": ["r²SCAN single point with band energies, 3 runs (8 atoms, 784 k-points, spin-polarised): from 22 s (bands at 72 k-points) to 36 s (bands at 320 k-points) on 16 vCPUs (AMD EPYC), summing to 88 s.", "BoltzTraP2, band interpolation and Boltzmann transport, 2 runs (8 atoms, 8 bands): 6 s (72 irreducible k-points) and 6 s (198 irreducible k-points) on 4 vCPUs (AMD EPYC).", "Together these used 24 vCPU-minutes."]}}